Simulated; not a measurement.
{"formula": "BeS", "space_group": "F-43m", "property": "Raman spectrum", "method": {"name": "harmonic modes at Γ, from force constants, Born charges and Raman tensors by perturbation theory in r²SCAN, with Placzek's formula for a powder's areas at 532 nm and 300 K, off resonance", "program": "The DFT code, with our own scripts for the modes, their symmetries and their areas", "known_error": "In our tests on 40 insulators, half of 110 measured Raman lines were met within 1.4%, and nine in ten within 7%; the line of largest area was the one that is measured strongest in 8 of 10 crystals (whose spectra we took from memory), and no efficiency was set against a measured one."}, "notes": ["Stability away from Γ wasn't calculated.", "The remaining notes are on the crystal's structure and ground state.", "The gap in r²SCAN is typically 20 to 30% too narrow, by our tests."], "values": {"lines_allowed_by_symmetry": 1, "strongest_line_cm-1": 564, "strongest_line_percent_of_area": 100, "strongest_line_efficiency_1e-9_per_cm_per_sr": 110, "total_efficiency_1e-9_per_cm_per_sr": 110, "lines": [{"frequency_cm-1": 564, "symmetry": "T2", "area_percent_of_strongest": 100, "kinetic_energy_and_motion": "Be 78%, S 22%"}], "optical_modes_by_where_symmetry_allows_them": {"Raman and infrared": "T2"}, "mean_electronic_permittivity": 4.94}, "structure": {"cell": {"a": 4.869}, "sites": [["Be", "4a", 0, 0, 0], ["S", "4c", 0.25, 0.25, 0.25]], "relaxed_in": "r²SCAN", "starting_structure": "a measured one from the Crystallography Open Database"}, "ground_state": {"method": "r²SCAN", "program": "dft", "energy_above_hull_meV_per_atom": 0, "magnetic_order": "none"}, "notes_on_the_results": {"notes": ["Polar modes are given at their transverse frequencies, with only the Raman area that is scattered near those. Their longitudinal and oblique waves scatter at other frequencies, up to 674 cm⁻¹, and are left out of the lines, the total and the shares."]}, "run_times": {"this_property": ["r²SCAN DFPT Γ-point phonons, permittivity and Born charges with their ground state (2 atoms, 7×7×7 k-mesh, 8×8×8 k-mesh for the field's response in a reduced basis): 19 s on 4 vCPUs (AMD EPYC).", "r²SCAN DFPT Raman tensors and χ⁽²⁾ with their ground state (2 atoms, 5×5×5 k-mesh, 10×10×10 k-mesh for the field's response in a reduced basis): 22 s on 16 vCPUs (AMD EPYC).", "Together these used 7.1 vCPU-minutes."]}}